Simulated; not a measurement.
{"formula": "RbPCl6", "space_group": "C2/c", "property": "spin–orbit splittings at the band edges", "method": {"name": "r²SCAN with spin–orbit coupling", "program": "dft", "known_error": "In our tests on 11 semiconductors with no atom heavier than tellurium, r²SCAN's split-off energies were typically 5% under the measured ones (in Carrier and Wei, arXiv:cond-mat/0403409), while its gaps are usually too narrow, and its spin splittings have had only one test against measurement (Sakano et al., arXiv:1205.3005)."}, "notes": ["The bands, and so the gap, were made self-consistent with spin–orbit coupling, with no atom moved.", "The crystal has an inversion, which with time reversal keeps every level twofold, so no band's spins are split.", "The remaining notes are on the crystal's structure and ground state.", "The gap of a halide in r²SCAN+rVV10 is typically 25 to 35% too narrow, by our tests."], "values": {"r²SCAN_gap_without_the_coupling_eV": 2.35, "r²SCAN_gap_with_the_coupling_eV": 2.35, "valence_top_at": "Γ", "conduction_bottom_at": "Γ", "valence_spin_splitting_meV": 0, "valence_spin_splitting_coefficient_α_eV_Å": 0, "conduction_spin_splitting_meV": 0, "conduction_spin_splitting_coefficient_α_eV_Å": 0}, "structure": {"cell": {"a": 11.453, "b": 6.076, "c": 11.592, "beta": 102.28}, "sites": [["Rb", "4e", 0, 0.1158, 0.25], ["P", "4c", 0.25, 0.25, 0], ["Cl", "8f", 0.0831, 0.3748, 0.8955], ["Cl", "8f", 0.1583, 0.0393, 0.54], ["Cl", "8f", 0.2136, 0.4129, 0.1545]], "relaxed_in": "r²SCAN+rVV10", "starting_structure": "a guess, made by putting other elements into another crystal's structure, and relaxing or resizing it with learned potentials"}, "ground_state": {"method": "r²SCAN+rVV10", "program": "dft", "energy_above_hull_meV_per_atom": 0, "magnetic_order": "none"}, "notes_on_the_results": {"notes": ["Without the coupling, neither edge is a threefold level that lies clear of the other bands, so no split-off energy is given."]}, "run_times": {"this_property": ["r²SCAN single point (16 atoms, 24 k-points): 20 s on 4 vCPUs (Intel Xeon).", "r²SCAN single point (16 atoms, 108 k-points): 7 s on 16 vCPUs (AMD EPYC).", "r²SCAN single point with band energies (16 atoms, 24 k-points, bands at 78 k-points): 14 s on 16 vCPUs (Intel Xeon).", "r²SCAN single point with band energies (16 atoms, 24 k-points, bands at 5 k-points): 21 s on 4 vCPUs (Intel Xeon).", "r²SCAN+SOC single point with band energies (16 atoms, 24 k-points, with a search for the band edges over many further k-points): 30 s on 16 vCPUs (Intel Xeon).", "Together these used 16 vCPU-minutes."]}}